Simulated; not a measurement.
{"conductor": "W (bcc)", "boundary": "Σ5 (001) twist boundary", "disorientation_deg": 36.9, "series": ["The resistance of grain boundaries in W (bcc): twist on (001)", "The resistance of the Σ5 (001) twist boundary in cubic conductors"], "method": "Landauer transmission at zero bias between two semi-infinite perfect crystals, from plane-wave PAW DFT in our DFT code, in r²SCAN, PBEsol, LAK (the meta-GGA of Lebeda, Aschebrock and Kümmel) and PBEsol+SOC (with spin–orbit coupling), all on one structure. The junction's potential comes from a slab of 151 atoms, with about 15 Å or more of each crystal, k-points that span 38 Å or more, a Gaussian smearing of 0.1 eV and no search for lower electronic states. In r²SCAN, PBEsol and PBEsol+SOC the program then solved that slab again with Fermi–Dirac occupations at 300 K, on k-points that it chose for an error of 1% in the resistance (324 inequivalent ones in r²SCAN, where the table of runs counts the first run's). Each crystal's potential comes from a bulk run of its own. The plane waves fade out smoothly around 330 eV in r²SCAN, 330 eV in PBEsol, 570 eV in LAK and 330 eV in PBEsol+SOC. The conductance per area, G, is averaged over the electrons' energies at 300 K, with the atoms at rest, and is summed over 777 inequivalent k-points in r²SCAN, which the program refined. With G₁ and G₂ the perfect crystals' ballistic conductances, the specific resistance is 1/G − (1/G₁ + 1/G₂)/2, a formula that takes the arriving electrons' directions to be randomised. 1 fΩ m² is 10⁻¹⁵ Ω m². In LAK we left out the program's second self-consistent run, at 300 K and on refined k-points.", "structure_found_by": "The clean boundary is flat, ordered and at 0 K. 3,122 trials on interatomic potentials, ranked by the learned potential PET-MAD, proposed its forms. r²SCAN relaxed the best in a periodic bicrystal, whose boundaries are about 13 Å apart, and this is the lowest that ended soundly, or the simplest that ties with it. It was then set between two perfect crystals at r²SCAN's lattice, which were held at the offset of that bicrystal's grains, and r²SCAN relaxed the 20 Å between them again, in a slab with about 7 Å or more of each.", "tests": "On 15 ordered grain boundaries in 11 conductors, 25 Å of each crystal in the slab changed the resistance by at most 0.5%. Relaxing a region about 10 Å thicker around each of those boundaries changed its resistance by at most 2%. As a second code, SIESTA with TBtrans repeated 200 of our smaller ordered boundaries in PBEsol, on the same structures and by the same formula. Of those, 95 had a guest, and 183 were drawn at random. It gave no result on 2 more. Our DFT code's whole resistance differed from SIESTA's by a median 1.3%, and by at most 20%.", "lab_check": "This method missed its lab check. As a share of what measured polycrystals show for each boundary crossed, which is itself uncertain by up to twofold, the median resistance of clean coincidence boundaries was about 90% in Al, 20% in Cu and 20% in Ni. Against less certain measurements it was about 50% in Au and 80% in Mo. Aluminium's coherent twin resisted 9 times as much as in its one measurement, in each of two programs. Earlier studies by this method missed too, as real boundaries in bulk metals resisted more than the calculated ones.", "doubts": ["Some of these results are doubtful; see the notes after them."], "results": {"r²SCAN": {"specific_resistance_fOhm_m2": 2.01, "conductance_per_fOhm_m2": 0.318, "perfect_crystal's_ballistic_conductance_per_fOhm_m2": 0.884, "percent_of_channels_reflected": 64.0, "percent_that_must_reflect_for_want_of_a_channel_at_the_same_wavevector_of_this_cell": 8.0, "program's_estimate_of_the_k_sum's_error_in_the_conductance_percent": 0.8}, "PBEsol": {"specific_resistance_fOhm_m2": 1.88, "conductance_per_fOhm_m2": 0.3427, "perfect_crystal's_ballistic_conductance_per_fOhm_m2": 0.965, "percent_of_channels_reflected": 64.5, "percent_that_must_reflect_for_want_of_a_channel_at_the_same_wavevector_of_this_cell": 10.0, "program's_estimate_of_the_k_sum's_error_in_the_conductance_percent": 0.7}, "LAK": {"specific_resistance_fOhm_m2": 2.3, "conductance_per_fOhm_m2": 0.2796, "perfect_crystal's_ballistic_conductance_per_fOhm_m2": 0.782, "percent_of_channels_reflected": 64.2, "percent_that_must_reflect_for_want_of_a_channel_at_the_same_wavevector_of_this_cell": 6.0, "program's_estimate_of_the_k_sum's_error_in_the_conductance_percent": 0.8}, "PBEsol+SOC": {"specific_resistance_fOhm_m2": 2.25, "conductance_per_fOhm_m2": 0.2878, "perfect_crystal's_ballistic_conductance_per_fOhm_m2": 0.815, "percent_of_channels_reflected": 64.7, "percent_that_must_reflect_for_want_of_a_channel_at_the_same_wavevector_of_this_cell": 11.0, "program's_estimate_of_the_k_sum's_error_in_the_conductance_percent": 0.7}}, "range_across_methods_as_percent_of_their_mean": 19.7, "resistivity_that_one_such_boundary_across_a_line_every_10_nm_would_add_uOhm_cm": {"r²SCAN": 20.1, "PBEsol": 18.8, "LAK": 23.0, "PBEsol+SOC": 22.5}, "copper_calculated_likewise": {"boundary": "Σ5 (210)[001] symmetric tilt boundary", "specific_resistance_fOhm_m2": {"r²SCAN": 0.142, "PBEsol": 0.14, "LAK": 0.146}, "this_boundary's_over_that": {"r²SCAN": 14, "PBEsol": 13, "LAK": 16}}, "the_boundary": {"about": "In r²SCAN, for the clean boundary in the periodic bicrystal. A bond joins atoms within 3.83 Å. An atom is disturbed if its neighbours lie, as a root mean square, over a tenth of the shortest bond from their places in either grain.", "lattice_constants_A": [3.169, 3.169, 3.169], "energy_J_m2": 3.017, "excess_volume_A3_per_A2": 0.27, "repeat's_area_A2": 50.2, "the_boundary's_plane_is": "no mirror or glide plane", "disturbed_atoms_per_nm2": 43.8, "net_bonds_missing_per_nm2": 10.0, "shortest_distances_A": {"bicrystal": {"W–W": 2.59}, "bulk": {"W–W": 2.74}}}, "its_electrons": {"method": "r²SCAN", "percent_reflected_at_0.15_eV_below_the_Fermi_level_at_it_and_0.15_eV_above": [64, 64, 66], "least_and_most_Bader_charge_e": {"between_the_crystals": {"W": [-0.13, 0.13]}, "in_the_lower_crystal": {"W": 0.01}}}, "structure": {"repeat_in_the_plane_A": [[5.0106, -5.0106, 0.0], [5.0106, 5.0106, 0.0]], "lower_crystal": {"fills_the_heights_below_A": 3.13, "vectors_A": [[3.0064, -1.0021, 0.0], [1.0021, 3.0064, 0.0], [-2.0042, -1.0021, 1.5845]], "atoms_A": [["W", 4.51, 1.002, 5.507]]}, "atoms_between_A": [["W", 6.512, 2.003, 3.917], ["W", 2.505, -0.001, 3.917], ["W", 3.508, 3.007, 3.917], ["W", 4.511, -4.007, 3.917], ["W", 5.511, -1.002, 3.909], ["W", 4.508, 1.003, 5.512], ["W", 5.511, 4.009, 5.503], ["W", 6.515, -3.007, 5.512], ["W", 7.518, -0.001, 5.5], ["W", 3.505, -2.003, 5.5], ["W", 5.511, -1.002, 7.063], ["W", 4.512, -4.01, 7.079], ["W", 3.509, 3.0, 7.093], ["W", 6.51, 2.006, 7.08], ["W", 2.502, 0.007, 7.093], ["W", 7.533, -0.003, 8.65], ["W", 3.489, -2.0, 8.65], ["W", 5.511, 4.009, 8.66], ["W", 6.518, -3.005, 8.7], ["W", 4.504, 1.001, 8.701], ["W", 5.511, -1.002, 10.157], ["W", 4.537, -4.0, 10.226], ["W", 6.484, 1.995, 10.226], ["W", 3.495, 2.955, 10.308], ["W", 2.516, 0.051, 10.308], ["W", 5.51, 4.009, 11.725], ["W", 3.424, -2.074, 11.724], ["W", 7.598, 0.069, 11.725], ["W", 4.916, 0.611, 12.198], ["W", 6.092, -2.602, 12.211], ["W", 3.571, 2.728, 13.216], ["W", 2.431, 0.28, 13.216], ["W", 4.712, -4.554, 13.855], ["W", 6.299, 2.553, 13.857], ["W", 6.867, -0.462, 14.151], ["W", 4.144, -1.539, 14.153], ["W", 4.903, 0.611, 15.529], ["W", 6.109, -2.611, 15.53], ["W", 1.966, -0.548, 15.674], ["W", 4.034, 3.558, 15.674], ["W", 8.011, 1.505, 15.688], ["W", 6.979, -0.506, 17.191], ["W", 5.004, -4.496, 17.193], ["W", 6.006, 2.495, 17.193], ["W", 4.032, -1.495, 17.191], ["W", 3.0, 1.505, 17.193], ["W", 5.0, 0.505, 18.767], ["W", 6.01, -2.505, 18.767], ["W", 4.0, 3.514, 18.787], ["W", 8.011, 1.505, 18.789], ["W", 2.0, -0.504, 18.787], ["W", 6.007, 2.506, 20.357], ["W", 5.003, -4.506, 20.357], ["W", 4.004, -1.501, 20.356], ["W", 3.0, 1.505, 20.354], ["W", 7.006, -0.5, 20.356], ["W", 5.005, 0.504, 21.941], ["W", 4.0, 3.511, 21.946], ["W", 8.01, 1.505, 21.945], ["W", 1.999, -0.501, 21.946], ["W", 6.005, -2.504, 21.941]], "upper_crystal": {"fills_the_heights_above_A": 22.731, "vectors_A": [[3.0064, 1.0021, 0.0], [-1.0021, 3.0064, 0.0], [-1.0021, -2.0042, 1.5845]], "atoms_A": [["W", 1.997, -0.499, 18.77]]}}, "notes_on_the_results": {"doubts": ["In PBEsol+SOC: the program didn't reach its target for the k-points.", "In the transmission's longer slab r²SCAN leaves a force of 0.12 eV/Å on a relaxed atom."]}, "run_times": ["r²SCAN relaxation between two leads, in our DFT code (101 atoms): 14 s on one H200.", "r²SCAN transmission in our DFT code (151 atoms): 641 s on one H200.", "PBEsol transmission in our DFT code (151 atoms): 581 s on one H200.", "transmission in our DFT code, with no result as it passed its time limit: 7,204 s on one H200.", "transmission in our DFT code, with no result as it passed its time limit: 36,004 s on 32 vCPUs (AMD EPYC).", "LAK transmission in our DFT code (151 atoms): 258 s on one H200.", "PBEsol+SOC transmission in our DFT code (151 atoms): 4,592 s on one H200."]}